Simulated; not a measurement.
{"material": "Hf0.5Zr0.5O2 with Mg on 3.12% of the cation sites and compensating vacancies on 1.56% of the O sites, as a (001) film at +3% biaxial strain", "wanted": "its permittivity, stiffness and piezoelectric constants", "series": ["Hf0.5Zr0.5O2 with 1 X on cation sites and 1 anion vacancy, in a cell of 32 formula units, as a (001) film at +3% strain: the element X changes", "Hf0.5Zr0.5O2 with 1 Mg on cation sites and 1 anion vacancy, in a cell of 32 formula units, as a (001) film: the strain changes", "Fluorite oxides with 1 Mg on cation sites and 1 anion vacancy, in a cell of 32 formula units, as a (001) film at +3% strain: the host changes"], "method": "Plane-wave PAW DFT in our DFT code, at 0 K, in a neutral periodic cell of 32 formula units, Zr16Hf15MgO63, with a smooth cutoff centred at 570 eV (510 in HSE06). Structures were searched with the learned potential PET-MAD, and relaxed on the forces of r²SCAN+rVV10. The cations are in one fixed quasi-random arrangement. Vacancies and guest anions are on the lowest sites that a search of each stress-free phase found. The search for the tetragonal phase leans against forms in which Hf and Zr lose their eighth bond, so such a form can lie lower. The film is a bulk cell with no surfaces, whose plane is held at this strain from the same composition's stress-free polar phase (positive is tensile). It can stretch and shear out of that plane. The other phases are clamped to that plane, each in the lowest of the orientations that fit it best. One that wasn't found may last in an orientation that fits less well. Values in r²SCAN, PBEsol and LDA are each relaxed again in that functional, on its own lattice. Gaps are between the last filled and the first empty level on four k-points that include Γ, after a search for lower electronic states, and HSE06's are on the r²SCAN+rVV10 structures. Optical permittivities and Born charges are by perturbation theory, on k-points that our DFT code refines. The ions' harmonic response, the stiffness and the Berry phases are by finite differences on the k-point (¼, ¼, ¼).", "definitions": "Permittivities are relative and at fixed strain, stiffnesses are at fixed field, and piezoelectric constants are the proper ones. All are those of one domain, with no part from moving walls, hopping defects or a change of phase. Axes 1, 2 and 3 are x, y and z, which lie along or near each cell's a, b and c. In the polar phase a is the long axis, and c points along the polarisation as counted from the fluorite structure. The tetragonal phase has a cell like the fluorite's, and its fourfold axis is that of its largest shift, which is usually a. d33f is along the normal of the film, with the plane across it clamped. A mean is a third of the trace. Stiffnesses are the slopes of the stress in the strained state, and C13 is that of σ3. The effective polar frequency is that at which one vibration with all the Born charges' strength would give the ions' part of the permittivity. The shifts are means along axis 3, for a field or a strain along it, and linearity is tested only there. Coordinations are Hoppe's effective ones.", "known_errors": ["Mean errors of r²SCAN+rVV10 against measurements at room temperature, with marks that were set beforehand: monoclinic and polar fluorites' static permittivity, 17% on 4 values (mark 25%); bulk yttria-stabilised zirconia's static permittivity, 21% on 4 values (mark 20%) and 44% on 1 change with doping, which misses; doped tetragonal and cubic films' static permittivity, 41% on 6 values (mark 25%), which misses; yttria-stabilised zirconia's optical permittivity, 9% on 1 value (mark 10%).", "For HfO2 and its alloys alone, the sizes were off by these amounts: static permittivity −31 to +145% (8 values).", "For ZrO2 and its alloys alone, the sizes were off by these amounts: static permittivity −11 to +27% (6 values); optical permittivity +9% (1 value).", "Laboratories differ by up to about half on these permittivities. Stiffnesses, piezoelectric constants, strained films and uncompensated vacancies weren't checked against measurements.", "Against denser k-meshes, in one or two doped cells, the semilocal permittivities, stiffnesses and e33 moved by 0.2% at most, and the shears' e by under 2%, but the one k-point splits tetragonal HfO2's two equal principal values by up to 6%.", "In 16 polar cells VASP, along our DFT code's patterns of shifts, differed on average by 2.9% in the ions' part of ε33, 3.7% in e33 and 0.6% in C33.", "In 3 doped hafnias, the standard deviation between two or three quasi-random arrangements was 0 to 2% in the monoclinic phase's mean static permittivity, 1 to 5% in the polar one's, 18 to 39% in the tetragonal one's and 7 to 43% in e33.", "In 5 doped zirconias, the standard deviation between two or three quasi-random arrangements was 0 to 1% in the monoclinic phase's mean static permittivity, 1 to 10% in the polar one's, 2 to 7% in the tetragonal one's and 3 to 32% in e33."], "phases": {"polar orthorhombic (Pca2₁)": {"mean_static_permittivity": {"r²SCAN+rVV10": 26.8, "PBEsol": 28.5, "LDA": 26.0}, "static_permittivity_normal_to_the_film": {"r²SCAN+rVV10": 28.0, "PBEsol": 29.1, "LDA": 26.3}, "static_permittivity_11_22_33": {"r²SCAN+rVV10": [21.0, 31.3, 28.0], "PBEsol": [22.6, 33.7, 29.1], "LDA": [21.8, 30.0, 26.3]}, "mean_optical_permittivity": {"r²SCAN+rVV10": 4.8, "PBEsol": 5.22, "LDA": 5.24}, "e33_C_per_m2": {"r²SCAN+rVV10": -2.36, "PBEsol": -2.32, "LDA": -2.29}, "e31_C_per_m2": {"r²SCAN+rVV10": -3.82, "PBEsol": -3.77, "LDA": -2.84}, "e32_C_per_m2": {"r²SCAN+rVV10": -2.27, "PBEsol": -2.27, "LDA": -1.96}, "e15_C_per_m2": {"r²SCAN+rVV10": -0.71, "PBEsol": -0.74, "LDA": -0.57}, "e24_C_per_m2": {"r²SCAN+rVV10": 0.34, "PBEsol": 0.36, "LDA": 0.47}, "d33f_pm_per_V": {"r²SCAN+rVV10": -7.22, "PBEsol": -7.47, "LDA": -6.94}, "C11_C22_C33_GPa": {"r²SCAN+rVV10": [156, 338, 335], "PBEsol": [155, 322, 320], "LDA": [238, 349, 333]}, "C23_C13_C12_GPa": {"r²SCAN+rVV10": [97, 43, 26], "PBEsol": [94, 45, 27], "LDA": [105, 75, 63]}, "C44_C55_C66_GPa": {"r²SCAN+rVV10": [76, 48, 85], "PBEsol": [71, 44, 80], "LDA": [78, 64, 95]}, "gap_eV": {"r²SCAN+rVV10": 4.05, "PBEsol": 3.66, "LDA": 3.59, "HSE06": 5.22}, "lattice_constants_A": {"r²SCAN+rVV10": [5.399, 5.189, 4.996], "PBEsol": [5.391, 5.184, 4.986], "LDA": [5.343, 5.145, 4.934]}, "no_value": {"r²SCAN": "It relaxed to a structure nearer to the monoclinic phase. It ended 0.09 Å rms from the pure monoclinic phase, with 0 atoms over 0.7 Å from its sites, and 10% of the way to the tetragonal phase."}, "what_explains_them_in_r²SCAN+rVV10": {"angles_deg": [89.9, 89.8, 90.0], "volume_per_cation_site_A3": 34.99, "density_g_per_cm3": 7.666, "by_element": {"Mg": {"coordination": 5.0, "bond_A": 2.082, "bader_charge_e": 1.76, "mean_born_charge_e": 2.22, "shift_against_O_pm_per_MV_per_cm": 1.02, "shift_against_O_pm_per_percent_of_strain": -2.36}, "Hf": {"coordination": 6.4, "bond_A": 2.138, "bader_charge_e": 2.73, "mean_born_charge_e": 5.21, "shift_against_O_pm_per_MV_per_cm": 1.0, "shift_against_O_pm_per_percent_of_strain": -1.58}, "Zr": {"coordination": 6.4, "bond_A": 2.154, "bader_charge_e": 2.69, "mean_born_charge_e": 5.28, "shift_against_O_pm_per_MV_per_cm": 1.05, "shift_against_O_pm_per_percent_of_strain": -1.56}, "O": {"coordination": 3.2, "bond_A": 2.146, "bader_charge_e": -1.36, "mean_born_charge_e": -2.62}}, "mean_stress_in_the_plane_GPa": 10.9, "anions'_mean_polar_shift_A": 0.229, "vacancies'_and_guest_anions'_sites": [{"what": "anion vacancy", "bonded_sites": ["Hf", "Mg", "Zr"], "nearest_dopant_A": 2.1}], "effective_polar_frequency_per_cm": 272, "ions'_part_of_the_permittivity_33": {"linear": 23.3, "between fields of ±1 MV/cm": 23.3}, "with_the_ions_clamped": {"e33_C_per_m2": 0.52, "C33_GPa": 403}, "ions'_part_of_e33_C_per_m2": {"linear": -2.88, "between strains of ±0.5%": -2.89}}}, "tetragonal (P4₂/nmc)": {"not_found": "It relaxed to a structure nearer to the monoclinic phase. It ended 0.09 Å rms from the pure monoclinic phase, with 0 atoms over 0.7 Å from its sites, and 9% of the way to the tetragonal phase."}, "monoclinic (P2₁/c)": {"orientation": "It has its long axis (when stress-free) in the film's plane and its twofold axis in the film's plane.", "mean_static_permittivity": {"r²SCAN+rVV10": 18.6, "r²SCAN": 19.1, "PBEsol": 19.6, "LDA": 18.5}, "static_permittivity_normal_to_the_film": {"r²SCAN+rVV10": 20.4, "r²SCAN": 20.8, "PBEsol": 21.5, "LDA": 20.4}, "static_permittivity's_principal_values": {"r²SCAN+rVV10": [15.9, 19.5, 20.5], "r²SCAN": [16.4, 20.1, 21.0], "PBEsol": [16.7, 20.4, 21.6], "LDA": [15.8, 19.3, 20.5]}, "mean_optical_permittivity": {"r²SCAN+rVV10": 4.64, "r²SCAN": 4.62, "PBEsol": 5.04, "LDA": 5.04}, "gap_eV": {"r²SCAN+rVV10": 4.28, "r²SCAN": 4.31, "PBEsol": 3.74, "LDA": 3.72, "HSE06": 5.38}, "lattice_constants_A": {"r²SCAN+rVV10": [5.399, 5.189, 5.096], "r²SCAN": [5.416, 5.201, 5.11], "PBEsol": [5.391, 5.184, 5.092], "LDA": [5.343, 5.145, 5.051]}, "what_explains_them_in_r²SCAN+rVV10": {"angles_deg": [89.8, 99.6, 90.0], "volume_per_cation_site_A3": 35.18, "density_g_per_cm3": 7.624, "by_element": {"Mg": {"coordination": 5.6, "bond_A": 2.129, "bader_charge_e": 1.77, "mean_born_charge_e": 2.26, "shift_against_O_pm_per_MV_per_cm": 0.46}, "Hf": {"coordination": 6.6, "bond_A": 2.129, "bader_charge_e": 2.72, "mean_born_charge_e": 5.14, "shift_against_O_pm_per_MV_per_cm": 0.6}, "Zr": {"coordination": 6.6, "bond_A": 2.141, "bader_charge_e": 2.68, "mean_born_charge_e": 5.21, "shift_against_O_pm_per_MV_per_cm": 0.63}, "O": {"coordination": 3.4, "bond_A": 2.138, "bader_charge_e": -1.36, "mean_born_charge_e": -2.58}}, "mean_stress_in_the_plane_GPa": 3.9, "vacancies'_and_guest_anions'_sites": [{"what": "anion vacancy", "bonded_sites": ["Hf", "Mg", "Zr"], "nearest_dopant_A": 2.1}], "effective_polar_frequency_per_cm": 338, "ions'_part_of_the_permittivity_33": {"linear": 15.7, "between fields of ±1 MV/cm": 15.7}}}}, "changes": {"from": "Hf0.5Zr0.5O2 with Mg on 3.12% of the cation sites and compensating vacancies on 1.56% of the O sites, as a (001) film at 0% biaxial strain", "the polar phase's static permittivity normal to the film": {"r²SCAN+rVV10": 3.5, "PBEsol": 3.7, "LDA": 2.3, "methods_agree_on_the_sign": "yes"}, "the polar phase's e33, in C/m²": {"r²SCAN+rVV10": -1.02, "PBEsol": -1.05, "LDA": -0.85, "methods_agree_on_the_sign": "yes"}, "the polar phase's d33 with its plane clamped, in pm/V": {"r²SCAN+rVV10": -3.79, "PBEsol": -4.07, "LDA": -3.22, "methods_agree_on_the_sign": "yes"}}, "r²SCAN+rVV10_structure_of_the_polar_phase": {"cell_A": [[10.797, 0.0, 0.0], [0.0, 10.378, 0.0], [0.031, 0.017, 9.992]], "fractional_positions": {"Mg": "0.9604 0.9732 0.9782", "Hf": "0.9853 0.9934 0.5010; 0.0154 0.7599 0.2481; 0.9825 0.4994 0.5042; 0.0151 0.2552 0.7512; 0.7354 0.7586 0.4988; 0.7326 0.2547 0.4994; 0.5176 0.7558 0.7488; 0.5160 0.7578 0.2518; 0.4891 0.4969 0.9976; 0.4844 0.4940 0.4976; 0.5173 0.2584 0.7497; 0.2645 0.9899 0.2539; 0.2328 0.7573 0.0011; 0.2330 0.7572 0.5017; 0.2543 0.2622 0.9913", "Zr": "0.0136 0.7602 0.7538; 0.9854 0.4916 0.9971; 0.0109 0.2668 0.2696; 0.7663 0.9955 0.7477; 0.7716 0.9929 0.2449; 0.7363 0.7562 0.0023; 0.7644 0.4914 0.7514; 0.7654 0.4949 0.2499; 0.7384 0.2522 0.0013; 0.4851 0.9913 0.0008; 0.4840 0.9903 0.5031; 0.5163 0.2555 0.2508; 0.2591 0.9910 0.7584; 0.2647 0.4974 0.7470; 0.2648 0.4944 0.2480; 0.2379 0.2543 0.5013", "O": "0.8522 0.8540 0.8674; 0.8916 0.8599 0.6216; 0.8606 0.8618 0.3749; 0.8874 0.8481 0.1234; 0.9317 0.5917 0.8252; 0.8186 0.5953 0.5747; 0.9321 0.5952 0.3271; 0.8171 0.5878 0.0724; 0.8610 0.3574 0.8768; 0.8934 0.3616 0.6273; 0.8600 0.3601 0.3790; 0.8987 0.3574 0.1282; 0.9274 0.0953 0.8158; 0.8175 0.0930 0.5686; 0.9355 0.0944 0.3251; 0.8309 0.0963 0.0761; 0.6050 0.8881 0.8768; 0.6411 0.8862 0.6266; 0.6081 0.8865 0.3785; 0.6412 0.8894 0.1274; 0.6793 0.6532 0.8255; 0.5697 0.6543 0.5738; 0.6822 0.6567 0.3246; 0.5688 0.6551 0.0784; 0.6103 0.3900 0.8762; 0.6424 0.3866 0.6263; 0.6090 0.3887 0.3776; 0.6461 0.3860 0.1268; 0.6777 0.1552 0.8262; 0.5693 0.1538 0.5770; 0.6833 0.1559 0.3244; 0.5699 0.1522 0.0774; 0.3567 0.8615 0.8802; 0.3897 0.8584 0.6300; 0.3589 0.8579 0.3791; 0.3938 0.8613 0.1294; 0.4323 0.5966 0.8252; 0.3203 0.5945 0.5727; 0.4317 0.5926 0.3225; 0.3179 0.5896 0.0716; 0.3662 0.3642 0.8696; 0.3949 0.3597 0.6219; 0.3579 0.3607 0.3720; 0.3983 0.3605 0.1196; 0.4250 0.1020 0.8325; 0.3168 0.0931 0.5811; 0.4295 0.0935 0.3285; 0.3079 0.0952 0.0801; 0.1073 0.8838 0.8834; 0.1395 0.8899 0.6294; 0.1086 0.8879 0.3812; 0.1493 0.8773 0.1375; 0.1807 0.6549 0.8269; 0.0717 0.6545 0.5789; 0.1830 0.6545 0.3287; 0.0725 0.6449 0.0820; 0.1145 0.3881 0.8804; 0.1446 0.3855 0.6290; 0.1083 0.3958 0.3814; 0.1458 0.3538 0.1311; 0.1742 0.1533 0.8400; 0.0685 0.1560 0.5764; 0.1764 0.1529 0.3252"}}, "run_times": ["one phase's search with PET-MAD, and its r²SCAN+rVV10 relaxations in our DFT code, 6 runs (95 atoms): 523 to 2,620 s each on 4 vCPUs (AMD EPYC).", "one phase's r²SCAN+rVV10 relaxations in our DFT code as a clamped film, with starts and steps from PET-MAD, 3 runs (95 atoms): 256 to 401 s each on 8 vCPUs (AMD EPYC, Intel Xeon).", "r²SCAN+rVV10 relaxations and responses to fields and strains, for 2 phases, in our DFT code (95 atoms): 2,088 s on 16 vCPUs (AMD EPYC).", "the phases relaxed again in r²SCAN, in our DFT code, with steps from PET-MAD (95 atoms): 203 s on 8 vCPUs (AMD EPYC).", "r²SCAN relaxations and responses to fields and strains, for 1 phase, in our DFT code (95 atoms): 540 s on 16 vCPUs (Intel Xeon).", "the phases relaxed again in PBEsol, in our DFT code, with steps from PET-MAD (95 atoms): 159 s on 8 vCPUs (Intel Xeon).", "PBEsol relaxations and responses to fields and strains, for 2 phases, in our DFT code (95 atoms): 2,460 s on 16 vCPUs (Intel Xeon).", "the phases relaxed again in LDA, in our DFT code, with steps from PET-MAD (95 atoms): 356 s on 8 vCPUs (Intel Xeon).", "LDA relaxations and responses to fields and strains, for 2 phases, in our DFT code (95 atoms): 1,594 s on 16 vCPUs (AMD EPYC 9755).", "HSE06 single points in our DFT code, with a search for lower electronic states (95 atoms): 997 s on 16 vCPUs (AMD EPYC)."]}